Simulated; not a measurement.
{"formula": "CdP2", "space_group": "Pna2_1", "property": "self-trapping of a carrier as a small polaron", "of": {"carrier": "electron"}, "method": {"name": "r²SCAN supercell at one k-point, searched from several distortions in PBEsol, with the carrier's self-interaction avoided by taking its energy from an orbital of the distorted, neutral cell and its forces from a run with a twentieth of it", "program": "VASP 6.6.1, with our DFT code for the permittivities", "known_error": "In 34 cases in oxides and halides, of which only three were free holes, it agreed with measurement on whether a carrier traps itself."}, "notes": ["A starting distortion around a single atom was calculated for Cd, and for no other element.", "The remaining notes are on the crystal's structure and ground state.", "The gap in r²SCAN is typically 20 to 30% too narrow, by our tests."], "caution": "Some of these results are doubtful; see the notes after them.", "values": {"trapping_energy_eV": 0.0}, "structure": {"cell": {"a": 9.931, "b": 5.434, "c": 5.202}, "sites": [["Cd", "4a", 0.1522, 0.1009, 0], ["P", "4a", 0.0065, 0.726, 0.1489], ["P", "4a", 0.12, 0.4409, 0.3456]], "relaxed_in": "r²SCAN", "starting_structure": "a measured one from the Crystallography Open Database"}, "ground_state": {"method": "r²SCAN", "program": "our DFT code", "energy_above_hull_meV_per_atom": 0, "magnetic_order": "none"}, "notes_on_the_results": {"notes": ["The supercell has 48 atoms, and its images lie 10.9 Å apart. In that cell, at one mean-value k-point, away from Γ, VASP relaxed three starting distortions with PBEsol, in which none bound the electron, and then the likeliest of them with r²SCAN. In r²SCAN, at that k-point, the undistorted cell's lowest empty orbital is 71% on P and 29% on Cd, counting only what lies within spheres about the atoms, which would miss much of it if it is s-like.", "No self-trapped electron was found. From the likeliest starting structure it spread too far to count as localised in both functionals, even when the forces that it exerts on the atoms were artificially increased. So the trapping energy is given as 0. A large polaron, wider than the cell, isn't ruled out.", "Another form of this crystal is 1 meV per atom lower, so this one may be unstable to a distortion that this supercell can't hold."]}, "run_times": {"this_property": ["Our DFT code, r²SCAN single point (12 atoms, 36 k-points): 11 s on 4 vCPUs (AMD EPYC).", "Our DFT code, r²SCAN DFPT Γ-point phonons, permittivity and Born charges with their ground state (12 atoms, 75 k-points, 75-point k-mesh for the density and further k-points of its own for the field's response): 48 s on 16 vCPUs (AMD EPYC).", "pydefect, finite-size charge corrections: 2 s on 4 vCPUs (AMD EPYC)."]}}